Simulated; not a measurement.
{"subject": "Diffusion of one Mo adatom on Cu(100) with Cr in a quarter of its top layer", "series": ["Adatoms on Cu(100) with Cr in a quarter of its top layer, in which the adatom changes", "Mo adatoms on Cu(100), with a solute in a quarter of its top layer, in which the solute changes"], "substrate": "The cell has Cr₄Cu₇₆ and one adatom, in 10.08 × 10.08 Å at 90°, and is 22.6 Å high. It was cut from the fcc crystal (a = 3.564 Å in PBEsol), with close-packed rows along x, and its lowest 32 atoms are held. The added element's arrangement is a chosen model, p(2×2), and wasn't compared with others, such as mixed, clustered or misfitted ones. In PBEsol the slab's moments of over 0.3 μB are of both signs. The clean slab was relaxed in each semilocal method, also from one random shake, which found nothing lower by over 0.02 eV. No other reconstruction was tried, whatever the real face does.", "method": {"PBEsol": "Plane-wave PAW in the DFT code, with a cutoff of 420 eV (the middle of a smooth one), 3 × 3 k-points centred on Γ, Gaussian smearing of 0.15 eV extrapolated to zero, and a dipole correction. Spin is collinear, with a free moment. Each site and saddle is converged to 0.03 eV/Å on DFT's own forces, and each saddle's DFT curvature along its path is negative or nearly zero, unless a doubt says otherwise. Forces had an SCF tolerance of 1e-6 eV an atom, which is looser than the default. Each energy had the default, and the program's search for lower electronic states. In a magnetic slab that search keeps the order of the slab's moments.", "r²SCAN+rVV10": "Converged in the same way at its own lattice constant (-0.1%), with a cutoff of 510 eV. Its points began at PBEsol's, and it had no search of its own for other sites or paths.", "RPBE": "Converged in the same way at its own lattice constant (+3.1%), with a cutoff of 420 eV. PBEsol's points didn't give its barriers, so it had a search of its own, from those paths.", "search": "The learned potential PET-OMat-S v1.0.0, corrected to this case's 103 PBEsol points, proposed the structures. From 15 unlike places it found 2 sites and traced 6 paths between sites, and 6 exchanges with one surface atom, of which DFT followed the lowest if it came within about 0.6 eV of the hops. Every energy here is DFT's, but which sites a saddle joins, and the stability of each point in other directions, rest on that corrected potential.", "left_out": "The energies have no zero-point or thermal part, and no spin–orbit coupling. The cell is neutral, and the surface has no defects but those named."}, "known_errors": ["No measurement on a strained, capped, alloyed or partly covered metal was compared. Against 87 measured barriers on flat faces, mostly of metals, r²SCAN+rVV10's median error is 26% (0.08 eV), more often too high than too low, which misses our mark of 20%. Between cases that share an adatom or a substrate and differ by over 0.1 eV, it has the right order in 169 of 186 pairs, with a mean error of 47% of the mean difference. The measurements have errors too, and those of different laboratories sometimes differ severalfold. On the 67 that all three have, the median errors are 25% in r²SCAN+rVV10, 26% in PBEsol and 19% in RPBE.", "Against 26 measured adsorption energies of metal atoms, nearly all on metals, r²SCAN+rVV10's median error is 26% (0.53 eV; always guessing the measured median gives 15%), and it binds too strongly in 21. That misses our mark of 10%.", "A harder search from other starts, begun on another potential, was made for 24 random cases of this sort. It changed none of 31 barriers by over 0.03 eV, and 2 more had a value in only one of the searches. Rearranged structures are only met by chance, and it met one over 0.1 eV below the usual search's lowest in 1 of those cases. In one its lowest site was 1.6 eV (20%) higher.", "In 15 random cases on flat metals, two more layers with a finer k-mesh and more vacuum changed barriers by a mean of 0.01 eV (2% of their mean size) and at most 0.03 eV, and adsorption energies by a mean of 0.04 eV (1% or less of their mean size) and at most 0.14 eV. In 1 case the larger cell gave no barrier. In one more the two cells' lowest sites were unlike structures, 2.8 eV apart.", "In 11 random cases on flat metals, a wider cell changed barriers by a mean of 0.01 eV (3% of their mean size) and at most 0.07 eV, and adsorption energies by a mean of 0.04 eV (1% of their mean size) and at most 0.11 eV. In one more the two cells' lowest sites were unlike structures, 1.1 eV apart."], "meanings": "An adsorption energy is from the clean slab and the free atom, and is negative where the atom binds. A barrier for hopping is the highest saddle on the lowest route that was found from the adatom's lowest site to a copy of it, less that site's energy. A structure counts as rearranged, and not as a site, if an atom of the slab has left its place, or if the adatom lies over 2 Å below where it would touch the slab from above (by covalent radii).", "doubts": ["Some of these results are doubtful; see the notes after them."], "energies_eV": {"barrier for hopping, in the easiest direction": {"PBEsol": 1.546}, "barrier for hopping, in any other direction": {"PBEsol": 1.589}, "adsorption energy": {"PBEsol": -4.783}}, "not_found": ["The barrier for exchange with a surface atom isn't given in PBEsol and r²SCAN+rVV10, as PBEsol's lowest route slides a whole endless row of the surface, which only so small a cell allows. That route's top lies 0.65 and 0.64 eV above the site.", "The barrier for exchange with a surface atom isn't given in RPBE, as RPBE's lowest route slides a whole endless row of the surface, which only so small a cell allows. That route's top lies 0.56 eV above the site."], "agreement_between_methods": ["The barrier for hopping spans 1.048 eV among these 3 methods, or 103% of their mean size.", "The adsorption energy spans 1.587 eV among these 3 methods, or 43% of their mean size.", "In r²SCAN+rVV10 the saddle that is given here for another direction is the lower one, so there it gives the easiest direction's barrier.", "They agree on the sign of each energy that more than one of them gives."], "rates_per_second": {"about": "At 25, 100, 250 and 400 °C, for crossing one copy of that saddle from the site that its barrier counts from, by transition-state theory with no tunnelling or recrossing. Every method takes PBEsol's prefactors, which treat the adatom alone, on a held slab, as a quantum harmonic oscillator. The prefactors haven't been checked against measurements, and an error of 0.1 eV in a barrier changes a rate 49-fold at 25 °C and 5.6-fold at 400 °C.", "hopping, in the easiest direction": {"prefactor": "1.0e13, 1.0e13, 9.9e12, 9.9e12 (from vibrations of 3.3, 3.5 and 7.2 THz at the site, and 1.6 and 5.4 THz across the saddle)", "PBEsol": "7.5e-14, 1.3e-8, 1.3e-2, 2.6e1", "fastest_over_slowest": "5.2e17, 1.4e14, 1.2e10, 7.0e7"}, "hopping, in any other direction": {"prefactor": "6.0e12, 5.9e12, 5.8e12, 5.8e12 (from vibrations of 3.3, 3.5 and 7.2 THz at the site, and 2.9 and 5.0 THz across the saddle)", "PBEsol": "8.3e-15, 2.0e-9, 2.9e-3, 7.4e0", "fastest_over_slowest": "4.2e15, 3.0e12, 8.0e8, 8.3e6"}}, "routes_in_PBEsol": {"barrier for hopping, in the easiest direction": "On the corrected potential the route has 2 moves, of 1.8 and 3.3 Å, and advances by (0.0, 5.0) Å.", "barrier for hopping, in any other direction": "On the corrected potential the route has 4 moves, of 1.8, 3.3, 1.7 and 3.3 Å, and advances by (-10.1, 0.0) Å."}, "sites_and_saddles_in_PBEsol": {"lowest site": {"place": "0.5 Å from a fourfold hollow", "nearest_neighbours_A": "1 Cr at 1.89", "height_over_the_clean_slab's_outermost_atom_A": 1.36, "most_displaced_atom_of_the_slab": "Cu, by 0.09 Å", "adatom's_Bader_charge_e": 0.23, "adatom's_Hirshfeld_moment_muB_along_the_top_layer's": 0.46, "change_in_the_work_function_eV": -0.33, "atoms_around_the_adatom_A": "Mo 0.00 0.00 0.00; Cr -0.88 0.89 -1.41; Cu -0.94 -1.68 -1.58; Cu 1.69 0.93 -1.59; Cu 1.61 -1.62 -1.46; Cu 0.37 -0.37 -3.31; Cu -3.37 0.88 -1.56; Cu -0.89 3.38 -1.56; Cu -2.15 -0.38 -3.32; Cu 0.38 2.16 -3.32; Cu 1.63 3.43 -1.55; Cu -3.43 -1.63 -1.55"}, "saddle of the hop in the easiest direction": {"energy_over_the_lowest_site_eV": 1.546, "nearest_neighbours_A": "1 Cu at 2.35, 2 Cr at 2.43, 2 Cu at 2.80", "height_over_the_clean_slab's_outermost_atom_A": 1.41, "most_displaced_atom_of_the_slab": "Cu, by 0.71 Å", "adatom's_Bader_charge_e": 0.04, "adatom's_Hirshfeld_moment_muB_along_the_top_layer's": 2.04, "change_in_the_work_function_eV": -0.34, "adatom's_rough_share_of_the_motion_along_the_path": 0.74, "atoms_around_the_adatom_A": "Mo 0.00 0.00 0.00; Cu 0.00 0.00 -2.35; Cr 0.00 2.12 -1.18; Cr 0.00 -2.12 -1.19; Cu -2.34 0.00 -1.53; Cu 2.35 0.00 -1.53; Cu -2.48 -2.52 -1.58; Cu 2.49 -2.52 -1.58; Cu -2.48 2.52 -1.59; Cu 2.49 2.52 -1.59; Cu -1.36 -1.39 -3.49; Cu 1.37 -1.39 -3.49; Cu -1.36 1.40 -3.49; Cu 1.37 1.40 -3.49"}, "saddle of the hop in another direction": {"energy_over_the_lowest_site_eV": 1.589, "place": "0.4 Å from a bridge", "nearest_neighbours_A": "1 Cu at 2.34, 1 Cu at 2.47, 1 Cr at 2.74, 1 Cr at 2.75", "height_over_the_clean_slab's_outermost_atom_A": 1.53, "most_displaced_atom_of_the_slab": "Cu, by 0.38 Å", "adatom's_Bader_charge_e": 0.14, "adatom's_Hirshfeld_moment_muB_along_the_top_layer's": 2.77, "change_in_the_work_function_eV": -0.35, "adatom's_rough_share_of_the_motion_along_the_path": 0.92, "atoms_around_the_adatom_A": "Mo 0.00 0.00 0.00; Cu 0.01 1.02 -2.10; Cu 0.02 -1.72 -1.77; Cr 2.29 0.72 -1.32; Cr -2.30 0.73 -1.33; Cu -2.46 -1.73 -1.70; Cu 2.51 -1.74 -1.70; Cu -1.28 -0.45 -3.53; Cu 1.31 -0.44 -3.52; Cu 0.02 3.40 -1.73"}, "saddle of the exchange, whose barrier isn't given": {"nearest_neighbours_A": "1 Cr at 1.85", "height_over_the_clean_slab's_outermost_atom_A": 0.88, "most_displaced_atom_of_the_slab": "Cr, by 2.20 Å, with its neighbours 1 Mo at 1.85 Å", "adatom's_Bader_charge_e": 0.25, "adatom's_Hirshfeld_moment_muB_along_the_top_layer's": 0.54, "change_in_the_work_function_eV": -0.2, "adatom's_rough_share_of_the_motion_along_the_path": 0.5, "atoms_around_the_adatom_A": "Mo 0.00 0.00 0.00; Cr -1.83 -0.16 0.16; Cu 1.98 0.84 -1.13; Cu -0.86 -2.29 -0.89; Cu -1.01 2.30 -0.77; Cu 1.63 -1.85 -1.06; Cu 0.44 -0.59 -2.74; Cu -2.00 -0.52 -2.68; Cu 0.39 1.89 -2.79; Cu 1.37 3.24 -1.02; Cu -3.44 0.93 -1.15; Cu -3.33 -1.78 -1.08; Cu -2.11 1.99 -2.90; Cu 2.97 -0.58 -2.85"}, "end of the exchange": {"nearest_neighbours_A": "1 Cr at 1.96", "height_over_the_clean_slab's_outermost_atom_A": 0.1, "most_displaced_atom_of_the_slab": "Cr, by 2.03 Å, with its neighbours 1 Mo at 1.96 Å", "place": "in the place of the atom that it pushed out", "adatom's_Bader_charge_e": 0.34, "adatom's_Hirshfeld_moment_muB_along_the_top_layer's": -0.8, "change_in_the_work_function_eV": -0.29, "atoms_around_the_adatom_A": "Mo 0.00 0.00 0.00; Cr -1.04 -1.05 1.29; Cu -0.01 2.55 -0.31; Cu 2.55 -0.02 -0.32; Cu -2.57 0.02 -0.32; Cu 0.03 -2.58 -0.31; Cu -1.25 -1.26 -2.05; Cu 1.26 1.26 -2.05; Cu 1.26 -1.26 -2.05; Cu -1.26 1.26 -2.06; Cu 2.51 2.51 -0.27; Cu -2.51 2.52 -0.29; Cu -2.52 -2.53 -0.23; Cu 2.53 -2.52 -0.28; Cu 0.00 0.00 -3.83"}, "other site 1": {"energy_over_the_lowest_site_eV": 0.0, "place": "0.5 Å from a fourfold hollow", "nearest_neighbours_A": "1 Cr at 1.89", "height_over_the_clean_slab's_outermost_atom_A": 1.36, "most_displaced_atom_of_the_slab": "Cu, by 0.09 Å", "adatom's_Bader_charge_e": 0.23, "adatom's_Hirshfeld_moment_muB_along_the_top_layer's": 0.47, "change_in_the_work_function_eV": -0.33, "atoms_around_the_adatom_A": "Mo 0.00 0.00 0.00; Cr 0.88 0.89 -1.41; Cu 0.95 -1.68 -1.58; Cu -1.69 0.93 -1.59; Cu -1.61 -1.62 -1.46; Cu -0.36 -0.37 -3.31; Cu 3.38 0.88 -1.56; Cu 0.90 3.38 -1.56; Cu -0.37 2.16 -3.33; Cu 2.16 -0.38 -3.32; Cu -1.62 3.42 -1.55; Cu 3.44 -1.64 -1.55"}}, "clean_surface": {"work_function_eV": {"PBEsol": 4.46}, "top_layer's_d_band_centre_from_the_Fermi_level_eV": {"PBEsol": {"Cr": 0.44, "Cu": -2.53}}, "largest_Hirshfeld_moment_of_an_atom_muB": {"PBEsol": 3.77}}, "free_atom": {"moment_muB": {"PBEsol": 6.0}}, "notes_on_the_results": {"doubts": ["The search in PBEsol ended with a site or path that DFT hadn't converged and that might change a barrier.", "PBEsol converged on a lower saddle than the one given, which the search's last paths don't include, so it may have missed a lower route.", "The separate search in RPBE gave a lower barrier for hopping in the easiest direction. Its saddle isn't quite PBEsol's, so the difference may be a missed path's, and not the functional's.", "The separate search in RPBE gave a lower barrier for hopping in any other direction. Its saddle isn't quite PBEsol's, so the difference may be a missed path's, and not the functional's.", "For the saddle of the exchange, the program warned in r²SCAN+rVV10 that it couldn't confirm the electronic state as the lowest.", "For the saddle of the exchange, the program warned in RPBE that it couldn't confirm the electronic state as the lowest.", "The methods give the adatom unlike spins at its lowest site, with 0.5 μB in PBEsol, 2.9 μB in r²SCAN+rVV10 and 1.6 μB in RPBE."]}, "run_times": ["r²SCAN+rVV10 relaxation of a bulk metal in the DFT code (1 atoms): 8 s on 8 vCPUs (AMD EPYC).", "r²SCAN+rVV10 relaxation of a clean slab (80 atoms): 1,005 s on 16 vCPUs (AMD EPYC).", "PBEsol relaxation of a bulk metal in the DFT code (1 atoms): 7 s on 8 vCPUs (AMD EPYC).", "PBEsol relaxation of a clean slab, 2 runs (80 atoms): 87 to 906 s each on 16 vCPUs (Intel Xeon).", "search for sites and paths on the learned potential PET-OMat-S v1.0.0 (81 atoms): 307 s on 8 vCPUs (Intel Xeon).", "PBEsol single points that steer the search in the DFT code, 15 runs (81 atoms): 247 to 1,177 s each on 16 vCPUs (AMD EPYC, AMD EPYC 9755, AMD EPYC 9R45, Intel Xeon).", "search for sites and paths on the learned potential PET-OMat-S v1.0.0, corrected to the DFT points so far, 33 runs (81 atoms): 219 to 803 s each on 8 vCPUs (AMD EPYC, Intel Xeon).", "PBEsol points that settle a minimum, and its search for lower states, in the DFT code, 3 runs (81 atoms): 1,389 to 2,121 s each on 16 vCPUs (AMD EPYC, Intel Xeon).", "PBEsol points that settle a saddle, and its search for lower states, in the DFT code, 6 runs (81 atoms): 1,129 to 9,481 s each on 16 vCPUs (AMD EPYC, AMD EPYC 9755, Intel Xeon, Intel Xeon 6975P-C).", "PBEsol single point of a clean slab, with the search for lower states, in the DFT code (80 atoms): 1,158 s on 16 vCPUs (AMD EPYC).", "PBEsol states of a free atom in the DFT code (1 atoms): 10 s on 8 vCPUs (AMD EPYC).", "PBEsol single points for the adatom's vibrations in the DFT code, 3 runs (81 atoms): 389 to 1,171 s each on 16 vCPUs (AMD EPYC, Intel Xeon).", "r²SCAN+rVV10 single point of a clean slab, with the search for lower states, in the DFT code (80 atoms): 1,467 s on 16 vCPUs (Intel Xeon).", "r²SCAN+rVV10 states of a free atom in the DFT code (1 atoms): 32 s on 8 vCPUs (AMD EPYC).", "r²SCAN+rVV10 points that settle a minimum, and its search for lower states, in the DFT code, 2 runs (81 atoms): 6,130 to 7,735 s each on 16 vCPUs (AMD EPYC, Intel Xeon).", "r²SCAN+rVV10 points that settle a saddle, and its search for lower states, in the DFT code, 3 runs (81 atoms): 4,723 to 8,004 s each on 16 vCPUs (AMD EPYC, Intel Xeon).", "RPBE relaxation of a bulk metal in the DFT code (1 atoms): 6 s on 8 vCPUs (AMD EPYC).", "RPBE relaxation of a clean slab, 2 runs (80 atoms): 49 to 992 s each on 16 vCPUs (AMD EPYC).", "RPBE single point of a clean slab, with the search for lower states, in the DFT code (80 atoms): 1,362 s on 16 vCPUs (Intel Xeon).", "RPBE states of a free atom in the DFT code (1 atoms): 9 s on 8 vCPUs (AMD EPYC).", "RPBE points that settle a minimum, and its search for lower states, in the DFT code, 6 runs (81 atoms): 1,973 to 6,653 s each on 16 vCPUs (AMD EPYC, Intel Xeon).", "RPBE points that settle a saddle, and its search for lower states, in the DFT code, 10 runs (81 atoms): 530 to 4,304 s each on 16 vCPUs (AMD EPYC, Intel Xeon).", "RPBE single points that steer the search in the DFT code, 15 runs (81 atoms): 314 to 1,217 s each on 16 vCPUs (AMD EPYC, AMD EPYC 9755, Intel Xeon, Intel Xeon 6975P-C).", "RPBE single points that steer the search in the DFT code, 11 runs (81 atoms): 19 to 57 s each on one H100.", "RPBE points that settle a saddle, and its search for lower states, in the DFT code, 8 runs (81 atoms): 43 to 200 s each on one H100.", "PBEsol single points that steer the search in the DFT code, 6 runs (81 atoms): 16 to 53 s each on one H100.", "PBEsol points that settle a minimum, and its search for lower states, in the DFT code, 2 runs (81 atoms): 126 to 141 s each on one H100.", "PBEsol points that settle a saddle, and its search for lower states, in the DFT code, 6 runs (81 atoms): 73 to 264 s each on one H100.", "r²SCAN+rVV10 points that settle a saddle, and its search for lower states, in the DFT code (81 atoms): 189 s on one H100.", "RPBE points that settle a minimum, and its search for lower states, in the DFT code (81 atoms): 166 s on one H100."]}